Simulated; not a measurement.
{"formula": "Cu2ZnGeSe4", "space_group": "I-42m", "property": "point defect", "of": {"defect": "Cu vacancy"}, "method": {"name": "r²SCAN supercell at one k-point, searched from several starting structures in PBEsol, corrected for its size, and set against HSE06's band edges, with the energies of the states that are stable or nearly so from a larger supercell of 128 atoms", "program": "VASP 6.6.1, with our DFT code for the band edges and the permittivity, and pydefect 0.10.1 for the correction", "known_error": "This sort of defect wasn't checked systematically, but donors' levels deeper than 0.1 eV were 0.4 eV from measured ones on average, and anion vacancies' 0.6 eV; formation energies were 0.5 eV off for Schottky and Frenkel pairs, nearly all in halides, and a like calculation of neutral oxygen vacancies was 0.8 eV off; those tests had no larger supercell and no host whose gap r²SCAN closes."}, "notes": ["The remaining notes are on the crystal's structure and ground state.", "Another structure of this formula, one from our own calculations in space group I-4, lies 5 meV per atom below the crystal.", "r²SCAN puts Cu's and Ag's filled d levels too high, so such a compound's gap is typically 0.6 to 1.1 eV too narrow, and can close."], "caution": "Some of these results are doubtful; see the notes after them.", "structure": {"cell": {"a": 5.58, "c": 11.187}, "sites": [["Cu", "4d", 0, 0.5, 0.25], ["Zn", "2a", 0, 0, 0], ["Ge", "2b", 0, 0, 0.5], ["Se", "8i", 0.2451, 0.2451, 0.3709]], "relaxed_in": "r²SCAN", "starting_structure": "a calculated one from the Materials Project"}, "values": {"host_band_gap_eV": 0.8, "stable_charges": [0, -1], "transition_levels": [{"charges": "0/-1", "above_valence_band_eV": 0.04, "below_conduction_band_eV": 0.76, "kind": "shallow acceptor"}], "formation_energy_with_fermi_level_at_valence_band_top_eV": {"0": 0.6, "-1": 0.64}, "formation_energy_with_fermi_level_in_mid_gap_eV": 0.24, "growth_for_these_energies": {"favours_the_defect": "most", "chemical_potentials_from_elements_at_0_K_eV": {"Cu": -0.2}, "in_equilibrium_with": ["the phases into which the crystal would decompose, in its place", "solid GeSe₂ from the Materials Project", "solid ZnSe from the Materials Project", "solid Cu₅Ge₂Se₇ (structure by analogy)"]}}, "ground_state": {"method": "r²SCAN", "program": "our DFT code", "energy_above_hull_meV_per_atom": 8, "magnetic_order": "none"}, "notes_on_the_results": {"notes": ["Charges from +1 to −1 were calculated, in a supercell of 48 atoms whose images lie 10.4 Å apart. There, at one mean-value k-point, away from Γ, VASP relaxed six defect structures with PBEsol, and then, with r²SCAN, the best at each charge that the defect held. A relaxation stops, often at its first step in the second functional, once it is predicted to gain under 4 meV more in the first or 8 meV in the second, and that gain is counted. One that runs out of steps may have up to 50 meV left. The size correction (after Kumagai and Oba) uses a static permittivity of 12.8 to 13.3 by axis, from our DFT code's perturbation theory with r²SCAN. That functional gives this crystal a direct gap of only 0.09 eV, so the permittivity is a rough one, from a coarse k-mesh that avoids the points of high symmetry.", "Aligned by the mean electrostatic potential, HSE06's valence-band top lies 0.54 eV below r²SCAN's, and its conduction-band bottom 0.16 eV above r²SCAN's, whose gap is 0.10 eV with the supercell's settings. Unless it is said below, a deep level stays put while those edges move, so its depth changes by that edge's shift.", "With r²SCAN, VASP also relaxed the states that are stable or nearly so in a larger supercell, of 128 atoms whose images lie 15.8 Å apart, and corrected them likewise. That changed their energies by −0.01 eV at −1. The results include those changes, while the structures and any other state's energy are the first cell's. Counting from the valence-band top, the first cell alone gave (0/−1) shallow, about 0.04 eV from the valence-band top by a hydrogen-like model.", "The level (0/−1) is shallow: no deeper state of its hole was found by a search that began in PBEsol, and a hydrogen-like model with a calculated band mass of 0.5 free-electron masses binds it by roughly 0.04 eV.", "At a charge of −1, its 4 nearest Se (at first 2.39 Å away) move about 0.15 Å inwards.", "These energies put the crystal 8 meV per atom above its competing phases of other formulas, which is within the functional's error, so it is taken as level with them, which narrows the chemical potentials' range or fixes them.", "With the Fermi level less than 0.16 eV below the conduction-band bottom its energy is below zero, so it would form until it had pushed the Fermi level back."]}, "run_times": {"this_property": ["Our DFT code, r²SCAN single point (8 atoms, 75 k-points): 7 s on 4 vCPUs (AMD EPYC).", "Our DFT code, HSE06 single point with band energies, 2 runs (8 atoms, 5×5×5 k-mesh): 74 s (bands at 2 k-points) and 80 s (bands at 3 k-points) on 16 vCPUs (AMD EPYC).", "Our DFT code, HSE06 single point (8 atoms, 5×5×5 k-mesh): 39 s on 16 vCPUs (AMD EPYC).", "Our DFT code, r²SCAN single point with band energies (8 atoms, 147 k-points, bands at 4 k-points): 9 s on 4 vCPUs (AMD EPYC).", "Our DFT code, r²SCAN DFPT permittivity and Born charges with their ground state (8 atoms, 75 k-points): 11 min on 4 vCPUs (AMD EPYC).", "Our DFT code, r²SCAN DFPT Γ-point phonons with their ground state (8 atoms, 75 k-points): 12 min on 16 vCPUs (AMD EPYC).", "pydefect, finite-size charge corrections, 6 runs: 2 to 3 s each on 4 vCPUs (AMD EPYC), summing to 16 s.", "Its runs, timed or not, include those on the perfect crystal, and any on an element, but not those behind its hull of competing phases."]}}